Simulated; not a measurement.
{"molecule": "CoOBr2", "what": "How dibromooxocobalt ionises, takes up an electron and breaks into ions, in the gas", "formula": "Br2CoO", "about": "Each species is calculated as one molecule in vacuum, in its lowest form found. Molecules are chosen to fill series, and some have never been made.", "series": ["The ions of MOBr2, in the gas", "The ions of Co(O)X2, in the gas", "The ions of CoOBrₙ, in the gas", "Ions by the loss of O from MOBr2, in the gas", "Ions by the loss of O from Co(O)X2, in the gas", "Ions by the loss of O from CoOBrₙ, in the gas", "Ions by the loss of Br from MOBr2, in the gas", "Ions by the loss of X from Co(O)X2, in the gas"], "method": {"program": "PySCF 2.15.1, with density fitting. Our own code converges most of its orbitals, by direct minimisation, moves the atoms, and does some of its sums in a faster order.", "structures": "Relaxed in ωB97X-D3(BJ) and def2-TZVP (def2-SVP on C and H past 12 atoms), with core potentials beyond Kr, and with diffuse s and p functions for an anion. Differences of its forces gave the harmonic vibrations. Hirshfeld's charges and spins rest on spherical, spin-restricted Hartree–Fock atoms in their ground configurations, with fractional fillings.", "search": "A neutral's shapes, conformers and spins were searched with the learned potential OrbMol-v2, and then with DFT. Each ion was relaxed in its likely spins, first in def2-SVP, from the neutral's structure, from forms that the potential proposed and, with up to 8 atoms, from stretched and bent ones. It's the lowest form that any start reached, even if its bonds changed. Other isomers weren't searched for, and may lie lower.", "energies": "Differences of single points on those structures, with all electrons and scalar relativity (X2C), in x2c-TZVPPall with diffuse s, p and d functions (on H, x2c-TZVPall with a diffuse s). Each electronic state is the lowest found in ωB97X-D3(BJ), and the other methods start from it. Open shells are unrestricted, and so is a singlet where that was found to lower it. The main method is ωB97M-V, whose VV10 term is added after convergence, and B2GP-PLYP is a double hybrid. Each species has the spin that is lowest in ωB97M-V, unless all three other functionals put another lower. PBE0, and r²SCAN more so, tend to spread a hole or an extra electron too widely, which makes such ions too stable. An anion counts only if it holds its electron, in ωB97M-V and at its own structure, since the energy of one that doesn't depends on the basis.", "CCSD(T)": "On BHandHLYP's determinant of the same state, in x2c-QZVPPall with diffuse s to f functions (on H, x2c-TZVPPall with diffuse s and p). The empty orbitals are cut to the natural ones with fillings over about 10⁻⁴, and MP2 adds the rest. The valence is correlated, with the outer core of groups 1 to 12 and the filled d shell of groups 13 and 14. It isn't extrapolated to a complete basis.", "shared_terms": "Every method's value includes the same spin–orbit shift, from two-component X2C with Boettger's screening, in a split-valence basis, with 30% exact and 70% non-collinear Slater exchange, whose spin part is scaled where a transition metal's spin would otherwise change. In tests that scaling itself lowered a state by up to 0.14 eV (2% of an ionisation energy), and which states had it isn't recorded. The shift can also miss much of a degenerate level's lowering, which matters most in small radicals of heavy metals. Adiabatic values and thresholds are for 0 K, with the same unscaled zero-point energies. Vertical ones have none. An affinity is positive where the anion lies below the neutral.", "neutrals_whose_search_was_refined_in_PBE0-D3(BJ)_in_dft": ["CoBr2"]}, "checks_against_measurements": ["On 24 measured vertical ionisation energies of transition metals' compounds (d⁰ and d¹⁰ halides and oxides, metallocenes and two carbonyls), ωB97M-V is off by a mean of 0.22 eV (2.3%), which passes the limit of 5% that was set beforehand, as do its trends. It had no case like this one, so this counts as unchecked.", "On 23 measured adiabatic ionisation energies of transition metals' compounds (small oxides, carbonyls, Cp compounds and three monofluorides), ωB97M-V is off by a mean of 0.22 eV (2.9%), which passes the limit of 5% that was set beforehand, as do its trends. It had no case like this one, so this counts as unchecked.", "On 36 measured adiabatic electron affinities of transition metals' compounds (mostly oxides and carbonyls, with only two halides), ωB97M-V is off by a mean of 0.20 eV (9.8%), which passes the limit of 12% that was set beforehand, as do its trends. It had no case like this one, so this counts as unchecked.", "On 14 measured vertical detachment energies (two thirds of them of metal halides' closed-shell anions), ωB97M-V is off by a mean of 0.13 eV (2.7%), but that is too few to judge. It gave no value for 1 more. Its mean signed error is -2.0%, and its largest is 0.22 eV. Its differences between related molecules are 17% off, and 5 of the 5 that are clearly not zero have the right sign. The other methods' mean errors are PBE0-D3(BJ) 11.1% on 14, r²SCAN-D4 15.0% on 14, B2GP-PLYP-D3(BJ) 5.4% on 14, CCSD(T) 1.2% on 14.", "On 16 measured thresholds of dissociative ionisation (of halomethanes, three hydrides and three carbonyls), ωB97M-V is off by a mean of 0.25 eV (2.1%), which passes the limit of 3% that was set beforehand, as do its trends. It had no case like this one, so this counts as unchecked.", "Vertical affinities and the other thresholds have no check of their own."], "check_of_the_search": "120 of these molecules, of up to 25 atoms, were drawn at random and calculated again from other starts, with twice the search. Of 63 main-group ones, 59 kept their ionisation energies and adiabatic affinity within 0.05 eV (about 0.5% of an ionisation energy), and in 1 a value changed by over 0.2 eV or only one search found the ion. Of 57 with a transition metal, 54 kept their ionisation energies and adiabatic affinity within 0.05 eV (about 0.5% of an ionisation energy), and in none a value changed by over 0.2 eV or only one search found the ion.", "check_in_a_second_code": "Psi4 1.11 repeated ωB97M-V's single points for 56 small molecules drawn at random, from its own first guess and with no search for the electronic state. Of 99 adiabatic ionisation energies and affinities, 88 agree within 0.02 eV (about 0.2% of an ionisation energy, or 1% of an affinity), and 9 differ by over 0.1 eV. In 8 of those Psi4's total energies are the higher, as they would be if it stopped in a higher state. The median difference is 0.3 meV. ", "doubts": ["Some of these results are doubtful; see the notes after them."], "ionisation": {"vertical_ionisation_energy": {"eV": {"ωB97M-V": 10.74, "PBE0-D3(BJ)": 10.63, "r²SCAN-D4": 10.26, "B2GP-PLYP-D3(BJ)": 10.96, "CCSD(T)": 10.93}, "agreement": "They agree on its sign, and span 0.70 eV (7% of ωB97M-V's).", "of_which_eV": {"spin–orbit": -0.06}}, "adiabatic_ionisation_energy": {"the_ion_is": "rearranged", "eV": {"ωB97M-V": 9.05, "PBE0-D3(BJ)": 9.23, "r²SCAN-D4": 9.99, "B2GP-PLYP-D3(BJ)": 8.87, "CCSD(T)": 9.81}, "agreement": "They agree on its sign, and span 1.12 eV (12% of ωB97M-V's).", "of_which_eV": {"zero-point": -0.01, "spin–orbit": -0.03}}, "the_ion's_relaxation_from_the_neutral's_structure_in_ωB97M-V_eV": -1.71, "the_orbital_that_is_emptied_in_ωB97M-V": {"percent_on": {"Br 4p": 97}, "rms_radius_Å": 2.4, "without_that_electron_it_is_a": "triplet"}, "notes": ["CoOBr2⁺ has 1 new O–Br contact at a bonding distance (1.70 Å).", "A spectrum is unlikely to show the adiabatic value, since that form is so unlike the neutral, and a barrier may lie between them."]}, "attachment": {"vertical_electron_affinity": {"eV": {"ωB97M-V": 4.12, "PBE0-D3(BJ)": 3.82, "r²SCAN-D4": 3.32, "B2GP-PLYP-D3(BJ)": 4.65, "CCSD(T)": 3.83}, "agreement": "They agree on its sign, and span 1.33 eV (32% of ωB97M-V's).", "of_which_eV": {"spin–orbit": -0.02}}, "adiabatic_electron_affinity": {"eV": {"ωB97M-V": 4.74, "PBE0-D3(BJ)": 4.44, "r²SCAN-D4": 3.92, "B2GP-PLYP-D3(BJ)": 5.39, "CCSD(T)": 4.49}, "agreement": "They agree on its sign, and span 1.47 eV (31% of ωB97M-V's).", "of_which_eV": {"zero-point": 0.01, "spin–orbit": -0.01}}, "anion's_vertical_detachment_energy": {"eV": {"ωB97M-V": 5.25, "PBE0-D3(BJ)": 4.86, "r²SCAN-D4": 4.33, "B2GP-PLYP-D3(BJ)": 6.12, "CCSD(T)": 5.15}, "agreement": "They agree on its sign, and span 1.79 eV (34% of ωB97M-V's).", "of_which_eV": {"spin–orbit": -0.08}}, "the_ion's_relaxation_from_the_neutral's_structure_in_ωB97M-V_eV": -0.61, "the_extra_electron's_orbital_in_the_relaxed_anion_in_ωB97M-V": {"percent_on": {"Br 4p": 68, "Co 3d": 21, "O 2p": 11}, "rms_radius_Å": 2.2, "without_that_electron_it_is_a": "quartet"}}, "breaking": {"a_threshold_is": "The least energy that an electron has to bring, for two parts at rest in their lowest forms. An ion can appear later than that, since no barrier or rate of breaking is calculated, and attachment happens only at the molecule's resonances, which aren't calculated either. A negative threshold means that the step gives out energy. To break a bond into neutrals or an ion pair, an electron usually has to excite the molecule first, which can take several eV more than the energy given. Only the breaks that are listed were calculated, and another, such as one within a ligand or the loss of H2 or HX, may need less.", "breaks": [{"parts": [{"species": "CoBr2", "name": "cobalt dibromide", "spins": {"CoBr2": "quartet", "CoBr2⁺": "quintet", "CoBr2⁻": "triplet"}, "in_ωB97M-V_eV": {"adiabatic ionisation energy": 10.45, "adiabatic electron affinity": 2.67}}, {"species": "O", "name": "oxygen atom", "spins": {"O": "triplet", "O⁺": "quartet", "O⁻": "doublet"}, "in_ωB97M-V_eV": {"adiabatic ionisation energy": 13.79, "adiabatic electron affinity": 1.47}}], "thresholds": [{"bond dissociation energy at 0 K": "CoOBr2 → CoBr2 + O", "eV": {"ωB97M-V": 1.37, "PBE0-D3(BJ)": 1.76, "r²SCAN-D4": 2.97, "B2GP-PLYP-D3(BJ)": 1.14, "CCSD(T)": 2.1}, "agreement": "They agree on its sign, and span 1.83 eV (134% of ωB97M-V's).", "of_which_eV": {"zero-point": -0.07, "spin–orbit": 0.01}}, {"dissociative ionisation": "e⁻ + CoOBr2 → CoBr2⁺ + O + 2 e⁻", "eV": {"ωB97M-V": 11.82, "PBE0-D3(BJ)": 11.72, "r²SCAN-D4": 12.5, "B2GP-PLYP-D3(BJ)": 11.19, "CCSD(T)": 12.28}, "agreement": "They agree on its sign, and span 1.31 eV (11% of ωB97M-V's).", "of_which_eV": {"zero-point": -0.08, "spin–orbit": -0.01}, "dissociation_energy_of_CoOBr2⁺_into_these_in_ωB97M-V_eV": 2.78}, {"dissociative ionisation": "e⁻ + CoOBr2 → CoBr2 + O⁺ + 2 e⁻", "eV": {"ωB97M-V": 15.15, "PBE0-D3(BJ)": 15.59, "r²SCAN-D4": 16.66, "B2GP-PLYP-D3(BJ)": 14.79, "CCSD(T)": 15.6}, "agreement": "They agree on its sign, and span 1.87 eV (12% of ωB97M-V's).", "of_which_eV": {"zero-point": -0.07, "spin–orbit": 0.01}, "dissociation_energy_of_CoOBr2⁺_into_these_in_ωB97M-V_eV": 6.11}, {"dissociative attachment": "e⁻ + CoOBr2 → CoBr2⁻ + O", "eV": {"ωB97M-V": -1.3, "PBE0-D3(BJ)": -0.78, "r²SCAN-D4": 0.36, "B2GP-PLYP-D3(BJ)": -1.76, "CCSD(T)": -0.52}, "agreement": "They disagree on its sign, and span 2.12 eV (163% of ωB97M-V's).", "of_which_eV": {"zero-point": -0.08, "spin–orbit": 0.01}, "dissociation_energy_of_CoOBr2⁻_into_these_in_ωB97M-V_eV": 3.44}, {"dissociative attachment": "e⁻ + CoOBr2 → CoBr2 + O⁻", "eV": {"ωB97M-V": -0.1, "PBE0-D3(BJ)": 0.39, "r²SCAN-D4": 1.48, "B2GP-PLYP-D3(BJ)": -0.23, "CCSD(T)": 0.71}, "agreement": "They disagree on its sign, and span 1.71 eV (1710% of ωB97M-V's).", "of_which_eV": {"zero-point": -0.07, "spin–orbit": 0.01}, "dissociation_energy_of_CoOBr2⁻_into_these_in_ωB97M-V_eV": 4.64}, {"ion pair": "e⁻ + CoOBr2 → CoBr2⁺ + O⁻ + e⁻", "eV": {"ωB97M-V": 10.35, "PBE0-D3(BJ)": 10.35, "r²SCAN-D4": 11.01, "B2GP-PLYP-D3(BJ)": 9.81, "CCSD(T)": 10.88}, "agreement": "They agree on its sign, and span 1.20 eV (12% of ωB97M-V's).", "of_which_eV": {"zero-point": -0.08, "spin–orbit": -0.01}}]}, {"parts": [{"species": "CoOBr", "name": "bromooxocobalt", "spins": {"CoOBr": "quintet", "CoOBr⁺": "quartet", "CoOBr⁻": "quartet"}, "in_ωB97M-V_eV": {"adiabatic ionisation energy, to CoOBr⁺ (rearranged)": 9.96, "adiabatic electron affinity": 2.98}, "notes": ["CoOBr⁺ has 1 new O–Br contact at a bonding distance (1.81 Å).", "In the search's def2-SVP, the lowest form with the neutral's bonds is a quartet 0.7 eV higher, which may not be a minimum."]}, {"species": "Br", "name": "bromine atom", "spins": {"Br": "doublet", "Br⁺": "triplet", "Br⁻": "singlet"}, "in_ωB97M-V_eV": {"adiabatic ionisation energy": 11.71, "adiabatic electron affinity": 3.23}}], "thresholds": [{"bond dissociation energy at 0 K": "CoOBr2 → CoOBr + Br", "eV": {"ωB97M-V": 1.02, "PBE0-D3(BJ)": 1.32, "r²SCAN-D4": 1.99, "B2GP-PLYP-D3(BJ)": 0.35, "CCSD(T)": 1.37}, "agreement": "They agree on its sign, and span 1.64 eV (161% of ωB97M-V's).", "of_which_eV": {"zero-point": -0.03, "spin–orbit": -0.14}}, {"dissociative ionisation": "e⁻ + CoOBr2 → CoOBr⁺ (rearranged) + Br + 2 e⁻", "eV": {"ωB97M-V": 10.98, "PBE0-D3(BJ)": 11.46, "r²SCAN-D4": 12.59, "B2GP-PLYP-D3(BJ)": 10.94, "CCSD(T)": 11.78}, "agreement": "They agree on its sign, and span 1.65 eV (15% of ωB97M-V's).", "of_which_eV": {"zero-point": -0.03, "spin–orbit": -0.15}, "dissociation_energy_of_CoOBr2⁺_into_these_in_ωB97M-V_eV": 1.93}, {"dissociative ionisation": "e⁻ + CoOBr2 → CoOBr + Br⁺ + 2 e⁻", "eV": {"ωB97M-V": 12.73, "PBE0-D3(BJ)": 13.07, "r²SCAN-D4": 13.8, "B2GP-PLYP-D3(BJ)": 12.02, "CCSD(T)": 13.05}, "agreement": "They agree on its sign, and span 1.78 eV (14% of ωB97M-V's).", "of_which_eV": {"zero-point": -0.03, "spin–orbit": -0.19}, "dissociation_energy_of_CoOBr2⁺_into_these_in_ωB97M-V_eV": 3.68}, {"dissociative attachment": "e⁻ + CoOBr2 → CoOBr⁻ + Br", "eV": {"ωB97M-V": -1.96, "PBE0-D3(BJ)": -1.4, "r²SCAN-D4": -0.66, "B2GP-PLYP-D3(BJ)": -2.21, "CCSD(T)": -1.46}, "agreement": "They agree on its sign, and span 1.55 eV (79% of ωB97M-V's).", "of_which_eV": {"zero-point": -0.03, "spin–orbit": -0.14}, "dissociation_energy_of_CoOBr2⁻_into_these_in_ωB97M-V_eV": 2.78}, {"dissociative attachment": "e⁻ + CoOBr2 → CoOBr + Br⁻", "eV": {"ωB97M-V": -2.21, "PBE0-D3(BJ)": -1.94, "r²SCAN-D4": -1.34, "B2GP-PLYP-D3(BJ)": -2.89, "CCSD(T)": -1.89}, "agreement": "They agree on its sign, and span 1.55 eV (70% of ωB97M-V's).", "of_which_eV": {"zero-point": -0.03, "spin–orbit": 0.01}, "dissociation_energy_of_CoOBr2⁻_into_these_in_ωB97M-V_eV": 2.53}, {"ion pair": "e⁻ + CoOBr2 → CoOBr⁺ (rearranged) + Br⁻ + e⁻", "eV": {"ωB97M-V": 7.75, "PBE0-D3(BJ)": 8.2, "r²SCAN-D4": 9.26, "B2GP-PLYP-D3(BJ)": 7.71, "CCSD(T)": 8.52}, "agreement": "They agree on its sign, and span 1.55 eV (20% of ωB97M-V's).", "of_which_eV": {"zero-point": -0.03, "spin–orbit": 0.0}}]}], "notes": ["In ωB97M-V the lowest dissociative ionisation here is e⁻ + CoOBr2 → CoOBr⁺ (rearranged) + Br + 2 e⁻, at 10.98 eV. Another is lower in r²SCAN-D4.", "Of the thresholds given, the lowest whose ion keeps its own bonds is e⁻ + CoOBr2 → CoBr2⁺ + O + 2 e⁻, at 11.82 eV.", "In ωB97M-V the lowest dissociative attachment here is e⁻ + CoOBr2 → CoOBr + Br⁻, at -2.21 eV. It's the lowest in the other methods too."]}, "structures": [{"species": "CoOBr2", "spin": "quartet", "⟨S²⟩_in_ωB97M-V": 3.8, "spins_relaxed": ["doublet", "quartet", "sextet"], "electronic_energies_of_other_low_spins_over_this_one_eV": {"sextet": {"ωB97M-V": 0.27, "PBE0-D3(BJ)": 0.32, "r²SCAN-D4": 0.75, "B2GP-PLYP-D3(BJ)": 0.05}, "doublet": {"ωB97M-V": 0.42, "PBE0-D3(BJ)": 0.51, "r²SCAN-D4": 0.72, "B2GP-PLYP-D3(BJ)": 0.56, "note": "This is a mixture of spins (⟨S²⟩ is 1.82 in ωB97M-V), so the pure doublet's gap may differ much."}}, "starts_relaxed": {"by the learned potential": 54, "by DFT": 15}, "in_ωB97X-D3(BJ)": {"parts": [{"part": "Co", "count": 1, "Hirshfeld_charge_e": 0.35, "Hirshfeld_spin": 1.96}, {"part": "O", "count": 1, "distances_Å": {"Co–O": 1.564}, "Hirshfeld_charge_e": -0.14, "Hirshfeld_spin": 0.79}, {"part": "Br", "count": 2, "distances_Å": {"Co–Br": 2.217}, "Hirshfeld_charge_e": -0.11, "Hirshfeld_spin": 0.12}], "angles_degrees": {"Br–Co–Br": [145], "Br–Co–O": [107, 108]}, "zero_point_energy_eV": 0.119, "harmonic_wavenumbers_cm⁻¹": "85 96 100 250 404 988", "atoms_Å": "Co 0.000 0.000 0.000; O -0.454 0.573 -1.383; Br -1.727 0.132 1.385; Br 2.118 -0.624 -0.201"}}, {"species": "CoOBr2⁺", "spin": "quintet", "⟨S²⟩_in_ωB97M-V": 6.02, "spins_relaxed": ["singlet", "triplet", "quintet"], "starts_relaxed": {"by the learned potential": 28, "by DFT": 17}, "in_ωB97X-D3(BJ)": {"parts": [{"part": "Co", "count": 1, "Hirshfeld_charge_e": 0.67, "Hirshfeld_spin": 2.77}, {"part": "O", "count": 1, "distances_Å": {"Co–O": 1.903}, "Hirshfeld_charge_e": -0.14, "Hirshfeld_spin": 0.5}, {"part": "Br", "count": 1, "distances_Å": {"Co–Br": 3.308}, "Hirshfeld_charge_e": 0.51, "Hirshfeld_spin": 0.48}, {"part": "Br", "count": 1, "distances_Å": {"Co–Br": 2.191}, "Hirshfeld_charge_e": -0.03, "Hirshfeld_spin": 0.25}], "angles_degrees": {"Br–Co–Br": [149], "Br–Co–O": [22, 171]}, "zero_point_energy_eV": 0.107, "harmonic_wavenumbers_cm⁻¹": "26 80 106 265 423 829", "atoms_Å": "Co 0.000 0.000 0.000; O -0.675 1.736 0.390; Br -2.236 2.346 0.667; Br 0.434 -2.097 -0.464"}}, {"species": "CoOBr2⁻", "spin": "quintet", "⟨S²⟩_in_ωB97M-V": 6.02, "spins_relaxed": ["singlet", "triplet", "quintet"], "starts_relaxed": {"by the learned potential": 44, "by DFT": 18}, "in_ωB97X-D3(BJ)": {"parts": [{"part": "Co", "count": 1, "Hirshfeld_charge_e": 0.24, "Hirshfeld_spin": 2.79}, {"part": "O", "count": 1, "distances_Å": {"Co–O": 1.641}, "Hirshfeld_charge_e": -0.41, "Hirshfeld_spin": 0.94}, {"part": "Br", "count": 2, "distances_Å": {"Co–Br": 2.373}, "Hirshfeld_charge_e": -0.41, "Hirshfeld_spin": 0.13}], "angles_degrees": {"Br–Co–Br": [117], "Br–Co–O": [121]}, "zero_point_energy_eV": 0.107, "harmonic_wavenumbers_cm⁻¹": "68 126 144 220 278 896", "atoms_Å": "Co 0.000 0.000 0.000; O -0.436 0.775 -1.379; Br -1.514 -0.245 1.810; Br 2.178 -0.901 0.271"}}], "notes_on_the_results": {"doubts": ["ωB97M-V is 0.81 eV from CCSD(T) for e⁻ + CoOBr2 → CoBr2 + O⁻ (and over 0.35 eV for the adiabatic ionisation energy and 9 more thresholds), so the main value is unsure.", "CCSD(T) is unsure, since its triples move it by 1.18 eV for e⁻ + CoOBr2 → CoBr2 + O⁺ + 2 e⁻ (and over 0.6 eV for the adiabatic ionisation energy and 7 more thresholds).", "The double hybrid lies 0.87 eV outside the other functionals' range for the anion's vertical detachment energy (and over 0.6 eV for the adiabatic electron affinity and 3 thresholds). Either side may be wrong, as where one determinant describes a species badly.", "The triplet of CoBr2⁺ lies too close to its quintet to be sure of its spin.", "In ωB97M-V, CoOBr2⁺ at the neutral's structure is a mixture of spins (⟨S²⟩ is 3.40, against 2.00 for a pure triplet), and no energy is corrected for that.", "In ωB97M-V, CoOBr2 at the anion's structure is a mixture of spins (⟨S²⟩ is 4.17, against 3.75 for a pure quartet), and no energy is corrected for that.", "In PBE0-D3(BJ) and r²SCAN-D4, CoOBr2 at the anion's structure slid away from the electronic state that it started in.", "The lowest state of CoOBr2 at the anion's structure differs from the anion's by more than one electron's orbital, so a spectrum's first strong band may be another's."]}, "run_times": ["search over shapes, conformers and spins, with the learned potential OrbMol-v2, 2 runs (3 to 4 atoms): 16 to 23 s each on 4 vCPUs (AMD EPYC, Intel Xeon).", "ωB97X-D3(BJ) relaxations of a neutral species, with its vibrations, and its single points in four functionals and with spin–orbit coupling, and its ions at that structure, its Hartree–Fock orbitals and its dipole in small fields, in PySCF, 5 runs (1 to 4 atoms): 18 to 2,082 s each on 4 vCPUs (AMD EPYC, Intel Xeon).", "CCSD(T) in a quadruple-zeta basis, in PySCF, 6 runs (4 atoms): 954 to 1,275 s each on 16 vCPUs (AMD EPYC).", "search over the ions' shapes, conformers and spins, with the learned potential OrbMol-v2, 3 runs (3 to 4 atoms): 32 to 48 s each on 4 vCPUs (AMD EPYC).", "ωB97X-D3(BJ) relaxations of a cation, with its vibrations, and its single points in four functionals and with spin–orbit coupling, in PySCF, 5 runs (1 to 4 atoms): 7 to 2,470 s each on 4 vCPUs (AMD EPYC).", "ωB97X-D3(BJ) relaxations of an anion, with its vibrations, and its single points in four functionals and with spin–orbit coupling, in PySCF, 5 runs (1 to 4 atoms): 10 to 4,673 s each on 4 vCPUs (AMD EPYC).", "CCSD(T) in a quadruple-zeta basis, in PySCF, 12 runs (3 atoms): 178 to 538 s each on 8 vCPUs (AMD EPYC, Intel Xeon).", "CCSD(T) in a quadruple-zeta basis, in PySCF, 6 runs (1 atoms): 5 to 16 s each on 4 vCPUs (AMD EPYC)."]}